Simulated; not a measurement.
{"formula": "Ti2NbMo3", "space_group": "Imma", "property": "orbital make-up of the electronic states", "method": {"name": "r²SCAN, with Löwdin's projections of the states", "program": "our DFT code", "known_error": "In our tests on 61 crystals, our DFT code and VASP agreed within 0.05 eV on a centre and 1 point on a share nine times in ten, but another choice of orbitals often changes a share by 10 to 60% of itself, and typically moves a centre by 0.1 eV, or by 0.3 for an early metal's d and 0.7 for a metal's p."}, "notes": ["Our DFT code projects the states on free atoms' orbitals, made orthogonal by Löwdin's method, and our own script averages over energy, so counts and shares are approximate.", "A shell's centre is the mean energy of the middle 80% of its filled states, over all its element's atoms, and its marks are the means around their 10% and 90% points. Its count includes its share of the bonds, so a formally empty shell has one too.", "Energies are from the Fermi level, and states are counted down to −17 eV. A shell may have gaps between its marks, so its centre is a mean and needn't be a level. Weight in a distant band can pull a mark far out, and the centre too.", "Densities of states are of both spins, and are converged to about 5%, except beside narrow peaks and in dips. Those at the Fermi level are averaged over about 0.1 eV, so beside a steep edge they take in its tail.", "The rest of the states lies in shells that aren't named, such as most elements' outer s, or in no orbital, as between the atoms. Most metals' empty p shells aren't projected on, so their neighbours' counts and shares take in part of that weight."], "values": {"filled_shells": {"Ti 3d": {"electrons_per_atom": 2.8, "centre_eV": -1.4, "lower_mark_eV": -3.2, "upper_mark_eV": -0.2}, "Nb 4d": {"electrons_per_atom": 4.3, "centre_eV": -2.12, "lower_mark_eV": -3.7, "upper_mark_eV": -0.5}, "Mo 4d": {"electrons_per_atom": 5.4, "centre_eV": -1.79, "lower_mark_eV": -3.4, "upper_mark_eV": -0.4}}, "states_at_the_fermi_level_per_eV_per_atom": 1.47, "mean_states_per_eV_per_atom_in_ranges_from_the_fermi_level": {"−1.5 to 0 eV": 1.38, "−0.3 to 0 eV": 1.51, "0 to 0.3 eV": 1.1, "0 to 1.5 eV": 0.6}, "shares_at_the_fermi_level_percent": {"Mo 4d": 48, "Ti 3d": 31, "Nb 4d": 8, "the rest": 14}, "states_at_the_fermi_level_per_eV_per_atom_of_its_element": {"Ti 3d": 1.37, "Nb 4d": 0.67, "Mo 4d": 1.4}}, "structure": {"cell": {"a": 4.486, "b": 6.376, "c": 13.459}, "sites": [["Ti", "4e", 0, 0.25, 0.1671], ["Ti", "4e", 0, 0.25, 0.4964], ["Nb", "4e", 0, 0.25, 0.836], ["Mo", "4a", 0, 0, 0], ["Mo", "8h", 0, 0.0021, 0.6673]], "relaxed_in": "r²SCAN", "starting_structure": "a calculated one from the Alexandria database"}, "ground_state": {"method": "r²SCAN", "program": "our DFT code", "energy_above_hull_meV_per_atom": 73, "magnetic_order": "none"}, "notes_on_the_results": {"notes": ["Within 1.5 eV of the Fermi level the density of states, per eV and atom and averaged over about 0.1 eV, is highest (1.67) at −0.40 eV. It stays above half of that from −2.23 to +0.28 eV, which reaches beyond those 1.5 eV. Within 1.5 eV of the Fermi level it is lowest (0.27) at +1.45 eV.", "The remaining notes are on the crystal's structure and ground state.", "The crystal's relaxation began in space group C2/c with 12 atoms in the primitive cell, and ended within 0.03 Å of the higher symmetry of space group Imma."]}, "run_times": {"this_property": ["Our DFT code, r²SCAN single point with density of states (12 atoms, 8×8×8 k-mesh, 16×16×16 k-mesh for the density of states): 3.2 min on 16 vCPUs (Intel Xeon)."]}}